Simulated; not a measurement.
{"formula": "LuCo3", "space_group": "R-3m", "property": "an error bar on a formation energy", "method": {"name": "BEEF-vdW's ensemble, starting from the crystal as relaxed in r²SCAN", "program": "VASP 6.6.1", "settings": {"compare": "elements"}, "run_in": "BEEF-vdW", "as_run": ["Energies in BEEF-vdW, by VASP. Each spread is one standard deviation over its ensemble of functionals, with the structures and densities held.", "The crystal was relaxed again in BEEF-vdW, from its ground state's magnetic order, and its volume grew by 2.4%."], "by_quantity": ["formation energy: BEEF-vdW, with its ensemble's spread"], "in_general": "The crystal, its elements and competing phases are relaxed in BEEF-vdW, which has an ensemble of variants (Wellendorff et al., 2012). All variants are GGAs with the same dispersion, so their spread misses shared errors. Of our 124 nonmagnetic compounds, 65% had a measured enthalpy within one spread. BEEF-vdW's formation enthalpies averaged 0.18 eV per atom too shallow for insulators, 0.12 for carbides, nitrides and borides, and about right for intermetallics. VASP gives the energies, their parts, forces and stresses, and ASE makes the ensemble's members from the parts. Our own scripts step the structures to their minima, take differences between phases, and work out the members' spread and shares."}, "notes": ["Energies in BEEF-vdW, by VASP. Each spread is one standard deviation over its ensemble of functionals, with the structures and densities held.", "It wasn't set against any competing phase.", "All the ensemble's functionals are GGAs, so its spread leaves out what a U or exact exchange would do to d or f electrons with moments. Our 124 test compounds had no moments."], "structure": {"cell": {"a": 4.969, "c": 23.593}, "sites": [["Lu", "3a", 0, 0, 0], ["Lu", "6c", 0, 0, 0.1416], ["Co", "3b", 0, 0, 0.5], ["Co", "6c", 0, 0, 0.3307], ["Co", "18h", 0.1678, 0.8322, 0.251]], "relaxed_in": "r²SCAN", "starting_structure": "a calculated one from the Materials Project"}, "values": {"formation_energy_in_BEEF-vdW_in_eV_per_atom": -0.202, "spread_of_the_formation_energy_over_BEEF-vdW's_ensemble_in_eV_per_atom": 0.051}, "notes_on_the_results": {"notes": ["The crystal was relaxed again in BEEF-vdW, from its ground state's magnetic order, and its volume grew by 2.4%.", "Formation energy: −0.202 eV per atom, with a spread of 0.051, from hcp Lu (space group P6_3/mmc) and ferromagnetic hcp Co (space group P6_3/mmc)."], "on_the_method": {"uncertainty_of_the_calculation": {"formation energy": "0.05 eV per atom"}}}, "run_times": {"this_calculation": ["VASP, BEEF-vdW single point, 2 runs (12 atoms, spin-polarised): 3.2 min (32 k-points, light settings) and 7.6 min (256 k-points) on 16 vCPUs.", "The learned potential PET-OMat, finite-difference Hessian to precondition DFT's relaxation (12 atoms): 11 s on 4 vCPUs (AMD EPYC).", "VASP, BEEF-vdW relaxation (12 atoms, 108 k-points, spin-polarised, 5 steps): 20 min on 16 vCPUs (Intel Xeon).", "VASP, BEEF-vdW single point with its error ensemble, 3 runs: from 63 s (2 atoms, 5,733 k-points, spin-polarised) to 7.0 min (12 atoms, 256 k-points, spin-polarised) on 16 vCPUs, summing to 9.3 min.", "Together these used 11 vCPU-hours."]}}